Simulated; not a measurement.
{"formula": "Mg3AgAu", "space_group": "C2/m", "property": "orbital make-up of the electronic states", "method": {"name": "r²SCAN, with Löwdin's projections of the states", "program": "our DFT code", "known_error": "In our tests on 61 crystals, our DFT code and VASP agreed within 0.05 eV on a centre and 1 point on a share nine times in ten, but another choice of orbitals often changes a share by 10 to 60% of itself, and typically moves a centre by 0.1 eV, or by 0.3 for an early metal's d and 0.7 for a metal's p."}, "notes": ["Our DFT code projects the states on free atoms' orbitals, made orthogonal by Löwdin's method, and our own script averages over energy, so counts and shares are approximate.", "A shell's centre is the mean energy of the middle 80% of its filled states, over all its element's atoms, and its marks are the means around their 10% and 90% points. Its count includes its share of the bonds, so a formally empty shell has one too.", "Energies are from the Fermi level, and states are counted down to −12 eV. A shell may have gaps between its marks, so its centre is a mean and needn't be a level. Weight in a distant band can pull a mark far out, and the centre too.", "Densities of states are of both spins, and are converged to about 5%, except beside narrow peaks and in dips. Those at the Fermi level are averaged over about 0.1 eV, so beside a steep edge they take in its tail.", "These states are calculated without spin–orbit coupling, which would split Au 5d."], "caution": "Some of these results are doubtful; see the notes after them.", "values": {"filled_shells": {"Ag 4d": {"electrons_per_atom": 9.9, "centre_eV": -5.39, "lower_mark_eV": -6.0, "upper_mark_eV": -4.6}, "Au 5d": {"electrons_per_atom": 9.8, "centre_eV": -5.17, "lower_mark_eV": -6.0, "upper_mark_eV": -4.2}}, "states_at_the_fermi_level_per_eV_per_atom": 0.29, "mean_states_per_eV_per_atom_in_ranges_from_the_fermi_level": {"−1.5 to 0 eV": 0.3, "−0.3 to 0 eV": 0.29, "0 to 0.3 eV": 0.27, "0 to 1.5 eV": 0.28}, "shares_at_the_fermi_level_percent": {"Au 5d": 3, "Ag 4d": 2, "the rest": 95}, "states_at_the_fermi_level_per_eV_per_atom_of_its_element": {"Ag 4d": 0.025, "Au 5d": 0.04}}, "structure": {"cell": {"a": 16.733, "b": 3.369, "c": 6.729, "beta": 101.7}, "sites": [["Mg", "4i", 0.0001, 0, 0.2692], ["Mg", "4i", 0.1882, 0, 0.8476], ["Mg", "4i", 0.1908, 0, 0.342], ["Ag", "4i", 0.4068, 0, 0.9516], ["Au", "4i", 0.3935, 0, 0.4489]], "relaxed_in": "r²SCAN", "starting_structure": "a calculated one from the Alexandria database"}, "ground_state": {"method": "r²SCAN", "program": "our DFT code", "energy_above_hull_meV_per_atom": 45, "magnetic_order": "none"}, "notes_on_the_results": {"notes": ["Within 1.5 eV of the Fermi level the density of states, per eV and atom and averaged over about 0.1 eV, is highest (0.33) at −1.20 eV. Within 1.5 eV of the Fermi level it is lowest (0.25) at +0.35 eV.", "The rest of the states lies in shells that aren't named, such as most elements' outer s, or in no orbital, as between the atoms. At the Fermi level it is so large that the named shells are a poor description. Most metals' empty p shells aren't projected on, so their neighbours' counts and shares take in part of that weight."]}, "run_times": {"this_property": ["Our DFT code, r²SCAN single point with density of states (10 atoms, 726 k-points, 4,000-point k-mesh for the density of states): 78 s on 16 vCPUs (AMD EPYC)."]}}